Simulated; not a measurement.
{"material": "WP₂ on GaN(0001)", "family": "contacts to nitride semiconductors", "design": {"semiconductor": "GaN", "face": "(0001)", "contact": "WP2"}, "name": "WP₂ on GaN(0001)", "semiconductor": "GaN", "semiconductor_face": "(0001)", "contact": "WP2", "contact_structure": "relaxed from COD 1537273", "contact_space_group": "Cmc2_1", "spin": "none, so any magnetic order is left out", "terminating_element": null, "segregated_element": null, "method": "Periodic cells of alternating semiconductor and contact, each with two interfaces and its own orientation of the contact, which takes the strain. The learned potential PET-MAD chose each cell's endings and arrangement. Our DFT code then relaxed all but the semiconductor's middle in r²SCAN (PAW, 480 eV). A barrier joins r²SCAN's Fermi level to the bulk's HSE06 band edges through the electrostatic potential in that middle, with spin–orbit coupling in the valence edge. It is the named face's, and the interface energy is the mean of that face's and the opposite one's. The interface energy is against the bulk semiconductor and the strained contact, whose strain energy is the learned potential's, at the chemical potentials given, which are in the middle of any range that is left free, and against the pure element for any added atoms. That with no reservoir has each cell at the potentials that favour it least, of those that the two crystals allow. A relaxation has settled once its forces are under 0.12 eV/Å and the next step promises under 0.03 eV, or once they are under 0.35 eV/Å and two steps have gained under 0.03 eV.", "check_against_measurements": {"summary": "This method failed its comparison with measurements on such contacts. Against published electron barriers of 13 contacts on GaN and AlN, it was 1.16 eV off (root mean square), though studies of n-type and p-type layers differ by more than that among themselves. Within one study, the difference between two contacts was 1.00 eV off, which is worse than the 0.42 eV of predicting none. AlGaN₂, BN, most compounds and interface energies are unchecked. That comparison came before the search was made to favour stoichiometric faces, and a rerun of most of its cases was still worse than predicting none. The calculated gaps of GaN and AlN are 3.15 and 5.61 eV, against a measured 3.43 (Liu et al., MRS Proceedings) and 6.02 (Physical Review B 82, 075208, 2010). So these values are this method's, and aren't known to be a real contact's.", "properties": {}}, "notes": ["with one cell, the barrier is that of the arrangement found, and another search could give a different one", "on this polar face the barrier is rough, as the potential's slope in the semiconductor's middle is followed in a straight line to the face", "every interface is clean and at 0 K; the search lets the outer 3 to 4 Å of each crystal mix, which for a reactive metal can take up most or all of the contact, as that may be only 11 Å thick", "the search is short and can miss the lowest arrangement, and the barriers have no image lowering or band bending", "the k-mesh is shifted to leave out the zone's centre, so states at a band's very edge aren't sampled; a negative barrier means that the Fermi level lies in the band, and its size is rough", "VASP supplied the band edges' small steps from the k-mesh to the true extrema, and the spin–orbit shift", "in choosing the cells, any more or less N than a stoichiometric face has was priced at whichever end of the semiconductor's range of chemical potentials favours it least", "the search could add or remove outer atoms, so the element that meets the contact needn't be the one that usually ends this face"], "electron_barrier_eV": 0.87, "hole_barrier_eV": 2.29, "hse06_band_gap_eV": 3.15, "interface_energy_J_per_m2": 1.86, "interface_energy_with_no_reservoir_J_per_m2": 2.0, "values_are": "means over the cells", "cells_without_a_result": 0, "barrier_standard_error_eV": 0.27, "barrier_standard_error_is": "from the 0.27 eV by which such a contact's cells usually scatter", "chemical_potentials_against_the_elements_eV": {"Ga": -0.65, "N": -0.65, "W": -0.61, "P": -0.3}, "cells": [{"contact_face": "(001)", "contact_strains_percent": [0.2, -1.1], "area_angstrom2": 70.4, "formula": "Ga72N72P52W24", "electron_barrier_eV": 0.87, "hole_barrier_eV": 2.29, "interface_energy_J_per_m2": 1.86, "rough_electron_barrier_at_the_opposite_face_eV": 0.12, "k_mesh": [4, 2, 1], "largest_force_eV_per_angstrom": 0.095, "relaxation_settled": true, "thickest_mixed_layer_angstrom": 0.0, "contact_atoms": 76, "contact_atoms_over_3.6_angstrom_from_the_semiconductors": 54, "structure_from_the_learned_potential": {"lattice_angstrom": [[6.377, 0.0, 0.0], [0.0, 11.045, 0.0], [-2.387, -1.086, 39.814]], "species": ["P", "P", "P", "P", "P", "P", "P", "P", "W", "W", "W", "W", "P", "P", "P", "P", "N", "N", "N", "N", "N", "N", "N", "N", "Ga", "Ga", "Ga", "Ga", "Ga", "Ga", "Ga", "Ga", "N", "N", "N", "N", "N", "N", "N", "N", "Ga", "Ga", "Ga", "Ga", "Ga", "Ga", "Ga", "Ga", "N", "N", "N", "N", "N", "N", "N", "N", "Ga", "Ga", "Ga", "Ga", "Ga", "Ga", "Ga", "Ga", "N", "N", "N", "N", "N", "N", "N", "N", "Ga", "Ga", "Ga", "Ga", "Ga", "Ga", "Ga", "Ga", "N", "N", "N", "N", "N", "N", "N", "N", "Ga", "Ga", "Ga", "Ga", "Ga", "Ga", "Ga", "Ga", "N", "N", "N", "N", "N", "N", "N", "N", "Ga", "Ga", "Ga", "Ga", "Ga", "Ga", "Ga", "Ga", "N", "N", "N", "N", "N", "N", "N", "N", "Ga", "Ga", "Ga", "Ga", "Ga", "Ga", "Ga", "Ga", "N", "N", "N", "N", "N", "N", "N", "N", "Ga", "Ga", "Ga", "Ga", "Ga", "Ga", "Ga", "Ga", "N", "N", "N", "N", "N", "N", "N", "N", "Ga", "Ga", "Ga", "Ga", "Ga", "Ga", "Ga", "Ga", "P", "P", "P", "P", "P", "P", "P", "P", "W", "W", "W", "W", "P", "P", "P", "P", "P", "P", "P", "P", "W", "W", "W", "W", "P", "P", "P", "P", "P", "P", "P", "P", "W", "W", "W", "W", "P", "P", "P", "P", "P", "P", "P", "P", "W", "W", "W", "W", "P", "P", "P", "P", "P", "P", "P", "P", "W", "W", "W", "W"], "cartesian_positions_angstrom": [[3.619, 6.931, -14.793], [5.956, 6.93, -14.792], [1.6, 1.425, -14.788], [4.788, 1.402, -14.77], [1.602, 9.587, -13.647], [4.79, 9.541, -13.617], [1.598, 4.188, -13.569], [4.789, 4.271, -13.486], [3.197, 0.491, -13.116], [6.383, 0.491, -13.116], [2.987, 5.935, -12.654], [0.216, 5.935, -12.654], [4.789, 2.311, -12.395], [1.6, 2.261, -12.396], [1.6, 7.83, -12.335], [4.79, 7.699, -12.31], [3.197, 0.041, -10.884], [6.379, 0.041, -10.884], [4.788, 2.721, -10.702], [1.599, 2.713, -10.714], [4.788, 8.266, -10.665], [1.6, 8.309, -10.648], [6.363, 5.554, -10.624], [3.214, 5.555, -10.625], [4.788, 10.197, -10.21], [1.6, 10.216, -10.191], [1.6, 4.602, -10.072], [4.788, 4.604, -10.049], [6.378, 1.764, -10.015], [3.197, 1.764, -10.015], [3.189, 7.374, -9.928], [0.01, 7.373, -9.928], [4.786, 10.131, -8.207], [1.597, 10.139, -8.195], [1.598, 4.585, -8.127], [4.786, 4.585, -8.108], [6.379, 1.838, -8.105], [3.192, 1.838, -8.104], [0.004, 7.375, -8.036], [3.19, 7.375, -8.036], [3.194, 11.026, -7.484], [6.378, 11.027, -7.484], [0.005, 5.506, -7.44], [3.19, 5.507, -7.44], [4.785, 8.325, -7.434], [1.597, 2.757, -7.444], [1.597, 8.328, -7.432], [4.785, 2.757, -7.439], [0.0, -0.006, -5.539], [3.191, 11.04, -5.538], [1.595, 2.758, -5.514], [6.379, 5.519, -5.509], [4.784, 2.757, -5.51], [3.189, 5.519, -5.509], [1.596, 8.297, -5.505], [4.784, 8.296, -5.507], [4.784, 10.132, -4.857], [1.596, 10.133, -4.858], [6.379, 1.834, -4.862], [4.784, 4.6, -4.854], [3.19, 1.834, -4.862], [1.596, 4.6, -4.853], [6.379, 7.367, -4.86], [3.19, 7.367, -4.86], [4.783, 10.125, -2.917], [1.594, 10.125, -2.917], [6.377, 1.841, -2.917], [4.783, 4.602, -2.917], [3.188, 1.841, -2.917], [1.594, 4.602, -2.917], [6.377, 7.363, -2.917], [3.188, 7.363, -2.917], [0.0, 0.0, -2.277], [3.188, 11.045, -2.277], [1.594, 2.761, -2.277], [6.377, 5.522, -2.277], [4.783, 2.761, -2.277], [3.188, 5.522, -2.277], [1.594, 8.284, -2.277], [4.783, 8.284, -2.277], [0.0, 0.0, -0.32], [3.188, 11.045, -0.32], [1.594, 2.761, -0.32], [6.377, 5.522, -0.32], [4.783, 2.761, -0.32], [3.188, 5.522, -0.32], [1.594, 8.284, -0.32], [4.783, 8.284, -0.32], [4.783, 10.125, 0.32], [1.594, 10.125, 0.32], [6.377, 1.841, 0.32], [4.783, 4.602, 0.32], [3.188, 1.841, 0.32], [1.594, 4.602, 0.32], [6.377, 7.363, 0.32], [3.188, 7.363, 0.32], [4.783, 10.125, 2.277], [1.594, 10.125, 2.277], [6.377, 1.841, 2.277], [4.783, 4.602, 2.277], [3.188, 1.841, 2.277], [1.594, 4.602, 2.277], [6.377, 7.363, 2.277], [3.188, 7.363, 2.277], [0.0, 0.0, 2.917], [3.188, 11.045, 2.917], [1.594, 2.761, 2.917], [6.377, 5.522, 2.917], [4.783, 2.761, 2.917], [3.188, 5.522, 2.917], [1.594, 8.284, 2.917], [4.783, 8.284, 2.917], [0.004, 0.001, 4.875], [3.192, 11.046, 4.875], [1.6, 2.759, 4.879], [6.371, 5.524, 4.875], [4.788, 2.759, 4.879], [3.182, 5.524, 4.875], [1.586, 8.282, 4.879], [4.775, 8.282, 4.879], [4.787, 10.125, 5.497], [1.599, 10.125, 5.497], [6.384, 1.84, 5.508], [4.776, 4.603, 5.496], [3.196, 1.84, 5.508], [1.588, 4.603, 5.496], [6.368, 7.362, 5.508], [3.179, 7.362, 5.508], [1.575, 4.604, 7.456], [4.797, 10.127, 7.456], [1.609, 10.127, 7.456], [4.764, 4.605, 7.456], [0.021, 1.836, 7.48], [6.351, 7.36, 7.48], [3.163, 7.36, 7.48], [3.209, 1.836, 7.48], [1.619, 2.774, 8.081], [4.807, 2.774, 8.081], [4.753, 8.296, 8.083], [1.565, 8.296, 8.083], [6.354, 5.509, 8.091], [0.018, 11.031, 8.092], [3.206, 11.031, 8.092], [3.166, 5.509, 8.091], [6.31, 5.498, 10.056], [0.058, 11.021, 10.058], [3.246, 11.021, 10.058], [3.122, 5.498, 10.056], [1.664, 2.789, 10.056], [4.853, 2.789, 10.056], [4.705, 8.312, 10.058], [1.516, 8.312, 10.058], [0.073, 1.838, 10.63], [3.261, 1.838, 10.63], [6.296, 7.362, 10.633], [3.108, 7.362, 10.633], [1.512, 4.611, 10.764], [4.701, 4.611, 10.763], [4.857, 10.133, 10.767], [1.669, 10.134, 10.767], [4.006, 1.33, 12.823], [0.818, 1.329, 12.824], [2.396, 6.854, 12.831], [5.584, 6.854, 12.832], [4.069, 4.236, 13.21], [0.881, 4.236, 13.21], [5.522, 9.754, 13.213], [2.334, 9.755, 13.213], [2.434, 2.589, 14.13], [5.622, 2.589, 14.129], [0.782, 8.112, 14.14], [3.97, 8.112, 14.14], [4.024, 5.681, 14.916], [0.836, 5.681, 14.916], [5.567, 0.157, 14.916], [2.379, 0.157, 14.916], [4.028, 2.81, 16.002], [0.84, 2.81, 16.002], [5.561, 8.328, 16.01], [2.372, 8.327, 16.011], [3.969, 10.134, 16.555], [0.78, 10.134, 16.555], [5.621, 4.615, 16.552], [2.433, 4.617, 16.556], [3.998, 1.357, 17.576], [0.811, 1.357, 17.575], [5.591, 6.88, 17.589], [2.403, 6.883, 17.595], [4.014, 4.362, 18.464], [0.82, 4.362, 18.464], [5.58, 9.87, 18.467], [2.392, 9.868, 18.465], [3.998, 8.064, 19.091], [0.797, 8.064, 19.091], [5.598, 2.557, 19.058], [2.409, 2.558, 19.052], [4.011, 5.794, 20.092], [0.804, 5.794, 20.092], [5.59, 0.264, 20.073], [2.401, 0.269, 20.071], [4.005, 2.832, 20.955], [0.81, 2.831, 20.955], [5.589, 8.3, 21.018], [2.401, 8.322, 20.984], [3.999, 10.115, 21.568], [0.804, 10.115, 21.568], [5.596, 4.644, 21.621], [2.406, 4.622, 21.566], [3.991, 1.351, 22.515], [0.814, 1.35, 22.515], [5.592, 6.906, 22.701], [2.404, 6.934, 22.635], [3.951, 4.308, 23.533], [0.856, 4.308, 23.532], [5.592, 9.887, 23.492], [2.404, 9.88, 23.494], [3.975, 8.143, 24.187], [0.832, 8.142, 24.187], [5.59, 2.531, 23.909], [2.402, 2.49, 23.942]]}, "structure_relaxed_in_r2scan": {"lattice_angstrom": [[6.377, 0.0, 0.0], [0.0, 11.045, 0.0], [-2.381, -1.28, 39.766]], "species": ["P", "P", "P", "P", "P", "P", "P", "P", "W", "W", "W", "W", "P", "P", "P", "P", "N", "N", "N", "N", "N", "N", "N", "N", "Ga", "Ga", "Ga", "Ga", "Ga", "Ga", "Ga", "Ga", "N", "N", "N", "N", "N", "N", "N", "N", "Ga", "Ga", "Ga", "Ga", "Ga", "Ga", "Ga", "Ga", "N", "N", "N", "N", "N", "N", "N", "N", "Ga", "Ga", "Ga", "Ga", "Ga", "Ga", "Ga", "Ga", "N", "N", "N", "N", "N", "N", "N", "N", "Ga", "Ga", "Ga", "Ga", "Ga", "Ga", "Ga", "Ga", "N", "N", "N", "N", "N", "N", "N", "N", "Ga", "Ga", "Ga", "Ga", "Ga", "Ga", "Ga", "Ga", "N", "N", "N", "N", "N", "N", "N", "N", "Ga", "Ga", "Ga", "Ga", "Ga", "Ga", "Ga", "Ga", "N", "N", "N", "N", "N", "N", "N", "N", "Ga", "Ga", "Ga", "Ga", "Ga", "Ga", "Ga", "Ga", "N", "N", "N", "N", "N", "N", "N", "N", "Ga", "Ga", "Ga", "Ga", "Ga", "Ga", "Ga", "Ga", "N", "N", "N", "N", "N", "N", "N", "N", "Ga", "Ga", "Ga", "Ga", "Ga", "Ga", "Ga", "Ga", "P", "P", "P", "P", "P", "P", "P", "P", "W", "W", "W", "W", "P", "P", "P", "P", "P", "P", "P", "P", "W", "W", "W", "W", "P", "P", "P", "P", "P", "P", "P", "P", "W", "W", "W", "W", "P", "P", "P", "P", "P", "P", "P", "P", "W", "W", "W", "W", "P", "P", "P", "P", "P", "P", "P", "P", "W", "W", "W", "W"], "cartesian_positions_angstrom": [[3.617, 7.095, -14.802], [5.949, 7.095, -14.802], [1.594, 1.524, -14.783], [4.782, 1.506, -14.78], [1.594, 9.655, -13.627], [4.783, 9.606, -13.617], [1.595, 4.074, -13.433], [4.784, 4.31, -13.519], [3.202, 0.522, -13.136], [6.362, 0.522, -13.136], [2.956, 5.922, -12.754], [0.234, 5.922, -12.755], [4.783, 2.342, -12.386], [1.594, 2.219, -12.335], [1.594, 7.818, -12.4], [4.783, 7.725, -12.335], [3.196, 0.039, -10.801], [6.37, 0.039, -10.801], [4.783, 2.734, -10.668], [1.594, 2.702, -10.653], [4.783, 8.257, -10.659], [1.594, 8.31, -10.675], [6.368, 5.569, -10.661], [3.198, 5.569, -10.66], [4.783, 10.18, -10.195], [1.594, 10.202, -10.188], [1.594, 4.62, -10.112], [4.783, 4.629, -10.093], [6.364, 1.769, -9.988], [3.202, 1.769, -9.988], [3.17, 7.373, -9.96], [0.019, 7.373, -9.96], [4.783, 10.122, -8.175], [1.594, 10.133, -8.167], [1.594, 4.587, -8.127], [4.783, 4.595, -8.119], [6.374, 1.839, -8.066], [3.192, 1.839, -8.066], [0.005, 7.373, -8.046], [3.184, 7.373, -8.046], [3.191, 11.022, -7.483], [6.375, 11.022, -7.483], [0.003, 5.508, -7.463], [3.186, 5.508, -7.463], [4.783, 8.312, -7.449], [1.594, 2.764, -7.446], [1.594, 8.321, -7.443], [4.783, 2.769, -7.441], [-0.001, -0.005, -5.523], [3.19, 11.04, -5.523], [1.594, 2.762, -5.502], [6.378, 5.521, -5.511], [4.783, 2.764, -5.499], [3.188, 5.521, -5.511], [1.594, 8.294, -5.5], [4.783, 8.292, -5.503], [4.783, 10.129, -4.865], [1.594, 10.132, -4.865], [6.377, 1.836, -4.87], [4.783, 4.605, -4.863], [3.189, 1.836, -4.87], [1.594, 4.603, -4.863], [6.377, 7.365, -4.869], [3.188, 7.365, -4.869], [4.783, 10.125, -2.917], [1.594, 10.125, -2.917], [6.377, 1.841, -2.917], [4.783, 4.602, -2.917], [3.188, 1.841, -2.917], [1.594, 4.602, -2.917], [6.377, 7.363, -2.917], [3.188, 7.363, -2.917], [0.0, 0.0, -2.277], [3.188, 11.045, -2.277], [1.594, 2.761, -2.277], [6.377, 5.522, -2.277], [4.783, 2.761, -2.277], [3.188, 5.522, -2.277], [1.594, 8.284, -2.277], [4.783, 8.284, -2.277], [0.0, 0.0, -0.32], [3.188, 11.045, -0.32], [1.594, 2.761, -0.32], [6.377, 5.522, -0.32], [4.783, 2.761, -0.32], [3.188, 5.522, -0.32], [1.594, 8.284, -0.32], [4.783, 8.284, -0.32], [4.783, 10.125, 0.32], [1.594, 10.125, 0.32], [6.377, 1.841, 0.32], [4.783, 4.602, 0.32], [3.188, 1.841, 0.32], [1.594, 4.602, 0.32], [6.377, 7.363, 0.32], [3.188, 7.363, 0.32], [4.783, 10.125, 2.277], [1.594, 10.125, 2.277], [6.377, 1.841, 2.277], [4.783, 4.602, 2.277], [3.188, 1.841, 2.277], [1.594, 4.602, 2.277], [6.377, 7.363, 2.277], [3.188, 7.363, 2.277], [0.0, 0.0, 2.917], [3.188, 11.045, 2.917], [1.594, 2.761, 2.917], [6.377, 5.522, 2.917], [4.783, 2.761, 2.917], [3.188, 5.522, 2.917], [1.594, 8.284, 2.917], [4.783, 8.284, 2.917], [0.004, 0.006, 4.864], [3.193, 11.051, 4.864], [1.601, 2.764, 4.868], [6.373, 5.529, 4.864], [4.79, 2.764, 4.868], [3.184, 5.529, 4.864], [1.588, 8.287, 4.868], [4.776, 8.287, 4.868], [4.788, 10.13, 5.504], [1.599, 10.131, 5.504], [6.385, 1.844, 5.515], [4.778, 4.608, 5.503], [3.197, 1.844, 5.515], [1.59, 4.608, 5.503], [6.369, 7.367, 5.515], [3.18, 7.367, 5.515], [1.58, 4.611, 7.446], [4.798, 10.133, 7.447], [1.61, 10.133, 7.447], [4.768, 4.611, 7.446], [0.024, 1.844, 7.47], [6.354, 7.367, 7.47], [3.166, 7.367, 7.47], [3.212, 1.844, 7.47], [1.621, 2.781, 8.097], [4.81, 2.781, 8.097], [4.756, 8.303, 8.099], [1.568, 8.303, 8.099], [6.359, 5.515, 8.105], [0.019, 11.038, 8.106], [3.208, 11.038, 8.106], [3.17, 5.515, 8.105], [6.325, 5.509, 10.052], [0.053, 11.032, 10.053], [3.242, 11.031, 10.053], [3.137, 5.509, 10.052], [1.671, 2.8, 10.049], [4.86, 2.8, 10.048], [4.708, 8.323, 10.051], [1.519, 8.323, 10.05], [0.077, 1.852, 10.657], [3.265, 1.852, 10.656], [6.302, 7.375, 10.659], [3.112, 7.374, 10.659], [1.526, 4.621, 10.784], [4.714, 4.621, 10.784], [4.854, 10.143, 10.788], [1.665, 10.144, 10.786], [4.001, 1.3, 12.802], [0.814, 1.299, 12.802], [2.394, 6.817, 12.806], [5.581, 6.82, 12.807], [4.047, 4.259, 13.222], [0.86, 4.259, 13.223], [5.536, 9.779, 13.228], [2.349, 9.776, 13.224], [2.417, 2.588, 14.072], [5.605, 2.588, 14.071], [0.791, 8.11, 14.075], [3.98, 8.109, 14.076], [4.019, 5.684, 14.918], [0.832, 5.684, 14.918], [5.565, 0.162, 14.923], [2.376, 0.159, 14.918], [4.017, 2.782, 15.949], [0.83, 2.783, 15.95], [5.567, 8.303, 15.952], [2.378, 8.302, 15.95], [3.968, 10.09, 16.526], [0.779, 10.09, 16.526], [5.618, 4.568, 16.521], [2.429, 4.571, 16.526], [3.99, 1.333, 17.525], [0.806, 1.332, 17.526], [5.593, 6.851, 17.526], [2.404, 6.855, 17.529], [4.009, 4.318, 18.434], [0.812, 4.318, 18.435], [5.58, 9.834, 18.435], [2.391, 9.839, 18.429], [3.998, 8.041, 19.05], [0.797, 8.041, 19.049], [5.594, 2.525, 19.034], [2.405, 2.525, 19.042], [4.014, 5.749, 20.045], [0.792, 5.749, 20.045], [5.588, 0.232, 20.03], [2.4, 0.235, 20.027], [4.007, 2.79, 20.95], [0.798, 2.79, 20.95], [5.589, 8.272, 20.968], [2.4, 8.299, 20.924], [4.003, 10.073, 21.543], [0.797, 10.073, 21.543], [5.591, 4.611, 21.616], [2.403, 4.582, 21.52], [4.02, 1.312, 22.502], [0.782, 1.312, 22.502], [5.59, 6.867, 22.63], [2.401, 6.896, 22.534], [3.898, 4.236, 23.49], [0.905, 4.236, 23.491], [5.589, 9.823, 23.437], [2.401, 9.834, 23.426], [3.967, 8.089, 24.132], [0.836, 8.089, 24.132], [5.59, 2.503, 23.942], [2.402, 2.426, 23.913]]}}], "notes_on_the_results": {"notes": ["the search could add or remove atoms at the chemical potentials given, as if from a reservoir, and the interface energy includes what that gained; had the two crystals been their only source, with pure elements left over, the same cells would give 2.00 J/m², or less if those elements reacted in turn"]}, "run_times": ["structure search with the learned potential PET-MAD, 2 runs (161 to 220 atoms): 790 to 998 s each on 16 vCPUs (AMD EPYC).", "r²SCAN relaxation in our DFT code (220 atoms): 717 s on 16 vCPUs (Intel Xeon).", "r²SCAN single point in our DFT code (220 atoms): 1,077 s on 16 vCPUs (Intel Xeon)."]}